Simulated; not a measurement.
{"formula": "Y3Pt2Al9", "space_group": "Immm", "property": "optical response and colour of a metal", "method": {"name": "r²SCAN", "program": "dft", "known_error": "In our tests on 21 metals, its reflectance near 633 nm missed the measured one by 4 percentage points in the median, but by 19 to 28 in copper, TiN and AuAl₂, and in an earlier test by 38 in VN."}, "notes": ["The spectrum is that of independent particles, without local fields or spin–orbit coupling. The free electrons' damping isn't calculated, but taken as 0.1 eV. The transitions between bands are smeared by 0.1 eV, and their lifetimes, which would smooth peaks and dips, are left out.", "A reflectance is a flat surface's at normal incidence, and the colour is that of its mirror reflection in daylight. They and ε are means over polarisations. The film is free-standing and has that mean ε, and the sunlight is AM1.5G. The sphere is far smaller than the wavelength, and a value for a range is a mean over photon energy.", "The lowest plasmon is taken as the first energy at which ε₁ rises through zero with an ε₂ under 2, or under 5 if that zero is sharp. The strongest peak of energy loss can lie far higher. Over 8 eV ε₁ often grazes zero, so the plasmon can be many eV wide, and another zero could have counted. Its energy hasn't been tested against measurement."], "values": {"unscreened_plasma_energy_of_free_electrons_eV": 3.81, "least_unscreened_plasma_energy_over_polarisations_eV": 2.67, "polarisation_of_plasmon_and_onset": "along a", "lowest_plasmon_eV": 15.18, "interband_onset_eV": null, "reflectance_percent": {"450 nm": 54, "550 nm": 55, "633 nm": 56, "650 nm": 56}, "permittivity_at_633_nm": {"ε1": 1.9, "ε2": 24}, "interband_ε2": {"0.5 eV": 40, "0.75 eV": 26, "1 eV": 27, "1.25 eV": 27, "1.5 eV": 26, "2 eV": 23, "3 eV": 16, "5 eV": 8.3}, "colour_CIELAB": {"L*": 79, "a*": 0, "b*": 2, "C*": 2}, "sunlight_absorbed_by_an_opaque_piece_percent": 44, "daylight_through_a_10_nm_film_percent": 20, "width_of_hyperbolic_range_eV": 0.0, "absorption_of_a_small_sphere_in_water_um2_per_um3": {"400 to 700 nm": 13, "700 to 1350 nm": 4.7}, "mean_interband_ε2_from_800_to_2500_nm": 27}, "structure": {"cell": {"a": 4.235, "b": 10.021, "c": 12.309}, "sites": [["Y", "2a", 0, 0, 0], ["Y", "4i", 0, 0, 0.3122], ["Pt", "4h", 0, 0.2136, 0.5], ["Al", "2d", 0.5, 0, 0.5], ["Al", "8l", 0, 0.2822, 0.125], ["Al", "8l", 0, 0.3687, 0.3385]], "relaxed_in": "r²SCAN", "starting_structure": "a calculated one from the Alexandria database"}, "ground_state": {"method": "r²SCAN", "program": "dft", "energy_above_hull_meV_per_atom": 62, "magnetic_order": "none"}, "notes_on_the_results": {"notes": ["The free electrons' plasma energy is 3.81 eV (4.4 along a, 4.1 along b and 2.7 along c). The plasmon is given for light polarised along a, where the crystal conducts best. That polarisation's ε₁ first rises through zero at 1.05 eV, but with an ε₂ of 27 that is too damped to count as a plasmon. The lowest zero that is sharp, or has little loss, is the plasmon at 15.18 eV.", "For light polarised along a, the ε₂ of the transitions between bands is already over 1 at 0.3 eV, the lowest energy that is looked at, so no onset is given. A clear window, in which it stays under 1 just above the plasmon, is looked for only where the plasmon lies under 5 eV.", "At 633 nm, by axis, ε is 4.5 + 23i along a, −4.3 + 23i along b and 5.6 + 27i along c. Depending on the polarisation, it reflects 53% along a, 59% along b and 56% along c, a contrast of 6 points.", "The absorption of a small sphere of it in water has no strong, clear peak between 0.5 and 5 eV, but rises to 64 μm² per μm³ by 5 eV. The sphere's plasmon needs ε₁ near −3.5 and a small ε₂.", "From 1.74 eV to 2.79 eV, ε₁ is negative for one polarisation and positive for another, and that is the widest of several such stretches. But to count as hyperbolic it has to be larger in size than ε₂ in both, and no such range is 0.05 eV wide. Within that stretch it comes nearest at 1.96 eV, where ε is 4.5 + 23i along a, −4.3 + 22i along b and 5.6 + 27i along c."]}, "run_times": {"this_property": ["r²SCAN single point with independent-particle optics (14 atoms, 288 k-points, 144-point k-mesh for the optics, 151 bands, k·p interpolation between the k-points): 38 s on 16 vCPUs (AMD EPYC)."]}}